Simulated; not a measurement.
{"formula": "SnS2", "space_group": "Fd-3m", "property": "point defect", "of": {"defect": "N on S's site"}, "method": {"name": "r²SCAN supercell at one k-point, searched from several starting structures in PBEsol, corrected for its size, and set against HSE06's band edges", "program": "VASP 6.6.1, with our DFT code for the band edges and the permittivity, and pydefect 0.10.1 for the correction", "known_error": "Twenty-four acceptors' levels were 0.26 eV from measured ones on average, and mostly too deep; formation energies were 0.5 eV off for Schottky and Frenkel pairs, nearly all in halides, and a like calculation of neutral oxygen vacancies was 0.8 eV off."}, "notes": ["N₂ is taken as no richer than at 1000 K and 1 bar, and all else is at 0 K.", "The remaining notes are on the crystal's structure and ground state.", "The gap in r²SCAN is typically 20 to 30% too narrow, by our tests."], "caution": "Some of these results are doubtful; see the notes after them.", "values": {"host_band_gap_eV": 2.08, "stable_charges": null, "transition_levels": [{"charges": "+3/+2", "above_valence_band_eV": 0.65, "below_conduction_band_eV": 1.43}, {"charges": "+2/+1", "above_valence_band_eV": null, "below_conduction_band_eV": null}, {"charges": "+1/0", "above_valence_band_eV": null, "below_conduction_band_eV": null}, {"charges": "0/-1", "above_valence_band_eV": 1.35, "below_conduction_band_eV": 0.73}], "formation_energy_with_fermi_level_at_valence_band_top_eV": {"+3": 0.9, "+2": 1.55, "+1": null, "0": 3.25, "-1": 4.59}, "formation_energy_with_fermi_level_in_mid_gap_eV": null, "growth_for_these_energies": {"favours_the_defect": "most", "chemical_potentials_from_elements_at_0_K_eV": {"N": -1.03, "S": -0.47}, "in_equilibrium_with": ["N₂ gas at 1000 K and 1 bar", "solid Sn₂S₃ from the Materials Project"]}, "unpaired_electrons": {"+3": 0, "+2": 1, "+1": 0, "0": 1, "-1": 0}, "capture_of_a_carrier": {"charge_before": -1, "captures": "hole", "zero_phonon_line_eV": 1.35, "relaxation_energy_eV": 0.58, "mean_phonon_energy_meV": 25, "huang_rhys_factor": 22.6, "classical_barrier_to_nonradiative_capture_eV": 0.26, "emission_peak_if_radiative_eV": 0.77, "emission_width_at_300_K_eV": 0.42}}, "structure": {"origin_choice": 2, "cell": {"a": 10.44}, "sites": [["Sn", "16c", 0, 0, 0], ["S", "32e", 0.2469, 0.2469, 0.2469]], "relaxed_in": "r²SCAN", "starting_structure": "a calculated one from the Materials Project"}, "ground_state": {"method": "r²SCAN", "program": "our DFT code", "energy_above_hull_meV_per_atom": 0, "magnetic_order": "none"}, "notes_on_the_results": {"notes": ["Charges from +3 to −1 were calculated, in a supercell of 48 atoms whose images lie 10.4 Å apart. There, at one mean-value k-point, away from Γ, VASP relaxed 18 defect structures with PBEsol, and then, with r²SCAN, the best at each charge that the defect held. A relaxation stops, often at its first step in the second functional, once it is predicted to gain under 4 meV more in the first or 8 meV in the second, and that gain is counted. One that runs out of steps may have up to 50 meV left. The size correction (after Kumagai and Oba) uses a static permittivity of 12.6.", "Aligned by the mean electrostatic potential, HSE06's valence-band top lies 0.36 eV below r²SCAN's, and its conduction-band bottom 0.18 eV above r²SCAN's, whose gap is 1.54 eV with the supercell's settings. These values leave out spin–orbit coupling, which hardly changes the ground state's gap. Unless it is said below, a deep level stays put while those edges move, so its depth changes by that edge's shift.", "At a charge of −1, it has 3 Sn at 2.13 Å, where S had 3 Sn at 2.58 Å, and lies 0.5 Å off the site. At a charge of 0, with one unpaired electron and 77% of the atoms' spin on one N, it has 3 Sn at 2.21 Å, where S had 3 Sn at 2.58 Å, and lies 0.7 Å off the site. At a charge of +2, with one unpaired electron and 51% of the atoms' spin on one S, it has 1 S at 1.62 Å and 2 Sn at 2.33 to 2.36 Å, where S had 3 Sn at 2.58 Å (of which 1 Sn is now 4.13 Å away), and lies 3.1 Å off the site, and one S atom has moved 1.0 Å away from the defect's site. At a charge of +3, it has 1 S at 1.58 Å and 2 Sn at 2.24 to 2.28 Å, where S had 3 Sn at 2.58 Å (of which 1 Sn is now 4.37 Å away), and lies 3.0 Å off the site, and one S atom has moved 1.2 Å away from the defect's site.", "At a charge of −1 the defect can capture a hole from the valence-band top, which frees 1.35 eV. The atoms then move, by 2.7 amu^½ Å in mass-weighted distance, and give 0.58 eV to phonons, so the emission peaks at 0.77 eV. Of that relaxation, 0.14 eV is the correction for the cell's size, mostly for the ions' polarisation beyond it. The motion and its forces are only those within the cell. By the forces that set off that motion, the phonons' mean energy is 25 meV, and so the Huang–Rhys factor is 23. That makes the band 0.29 eV wide at half its height in the cold, and 0.42 eV at 300 K. The two states' parabolas cross 0.26 eV up, which is the classical barrier to capture without light. Any error in HSE06's gap passes into these energies. Stiff modes rule the phonons' mean energy, so the Huang–Rhys factor is a lower bound. In our tests in GaN, this method's emission peaks were 0.15 to 0.9 eV too low.", "The closed shell at a charge of +1 came out unstable beside a stable open one, from whose structure it wasn't started. So a lower form or spin of it may have been missed, and its energy and levels aren't settled. That charge may be the lowest in mid-gap, so the energy there isn't settled.", "These numbers aren't settled, and are only for information. The charges that came out stable are +3, +2, 0 and −1. With the Fermi level at the valence-band top, the formation energy came out at 2.64 eV at a charge of +1. Counted from the valence-band top, the runs put the level (+2/0) at 0.85 eV. In mid-gap the formation energy came out at 3.25 eV.", "Its structure at a charge of +1 isn't described here, and may differ by bonds that are broken or made. At a charge of +2 and +3 it has moved so far that it is really an interstitial beside a vacancy. Only the nearest neighbours are listed, so longer bonds may be left out.", "Another form of this crystal is 4 meV per atom lower, so this one may be unstable to a distortion that this supercell can't hold."]}, "run_times": {"this_property": ["Our DFT code, HSE06 single point (12 atoms, 3×3×3 k-mesh): 15 s on 16 vCPUs (AMD EPYC).", "Our DFT code, HSE06 single point with band energies (12 atoms, 3×3×3 k-mesh, bands at 1 k-point): 16 s on 16 vCPUs (AMD EPYC).", "Our DFT code, r²SCAN single point with band energies (12 atoms, 4×4×4 k-mesh, bands at 4 k-points): 7 s on 4 vCPUs (Intel Xeon 6975P-C).", "Our DFT code, r²SCAN DFPT Γ-point phonons, permittivity and Born charges with their ground state (12 atoms, 4×4×4 k-mesh, further k-points of its own for the field's response): 62 s on 4 vCPUs (Intel Xeon 6975P-C).", "pydefect, finite-size charge corrections, 20 runs: 2 to 4 s each on 4 vCPUs, summing to 47 s.", "Its runs, timed or not, include those on the perfect crystal, and any on an element, but not those behind its hull of competing phases."]}}